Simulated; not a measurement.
{"formula": "Rb4LuSbCl12", "space_group": "P4/mmm", "property": "electric field gradients and quadrupole couplings", "method": {"name": "r²SCAN+rVV10", "program": "dft", "known_error": "In our tests on 74 crystals, 83 quadrupole couplings of various elements lay typically 10% from the measured ones, and within 25% four times in five, though small ones can be far off."}, "notes": ["The gradients are for atoms at rest. Vzz is the tensor's principal value of largest size. A coupling is the size of eQVzz/h, for the isotope's tabulated quadrupole moment Q (Stone, IAEA, INDC(NDS)-0833, 2021). A site's number counts its element's sites in the structure's order.", "Spin–orbit coupling is left out, which can move the gradients at and beside Lu and Sb. In our tests it moved some heavy elements' by next to nothing, and Bi's in Bi₂Se₃ by over half.", "The remaining notes are on the crystal's structure and ground state.", "The gap of a halide in r²SCAN+rVV10 is typically 25 to 35% too narrow, by our tests."], "values": {"sites": {"Rb": {"Vzz_1e21_V_per_m2": -1.07, "asymmetry": 0.19, "isotope": "87Rb", "quadrupole_coupling_size_MHz": 3.46, "highest_NQR_line_MHz": 1.74}, "Lu": {"Vzz_1e21_V_per_m2": 2.24, "asymmetry": 0.0, "isotope": "175Lu", "quadrupole_coupling_size_MHz": 189, "highest_NQR_line_MHz": 40.5}, "Sb": {"Vzz_1e21_V_per_m2": -1.65, "asymmetry": 0.0, "isotope": "121Sb", "quadrupole_coupling_size_MHz": 21.7, "highest_NQR_line_MHz": 6.51}, "Cl1": {"Vzz_1e21_V_per_m2": 2.73, "asymmetry": 0.0, "Vzz_axis": "along c (towards a neighbouring Lu)", "isotope": "35Cl", "quadrupole_coupling_size_MHz": 5.4, "highest_NQR_line_MHz": 2.7}, "Cl2": {"Vzz_1e21_V_per_m2": 23.8, "asymmetry": 0.0, "Vzz_axis": "along c (towards a neighbouring Sb)", "isotope": "35Cl", "quadrupole_coupling_size_MHz": 47.0, "highest_NQR_line_MHz": 23.5}, "Cl3": {"Vzz_1e21_V_per_m2": 1.88, "asymmetry": 0.12, "Vzz_axis": "at right angles to c (towards a neighbouring Lu)", "isotope": "35Cl", "quadrupole_coupling_size_MHz": 3.71, "highest_NQR_line_MHz": 1.86}, "Cl4": {"Vzz_1e21_V_per_m2": 23.0, "asymmetry": 0.04, "Vzz_axis": "at right angles to c (towards a neighbouring Sb)", "isotope": "35Cl", "quadrupole_coupling_size_MHz": 45.5, "highest_NQR_line_MHz": 22.8}}}, "structure": {"cell": {"a": 7.188, "c": 9.896}, "sites": [["Rb", "4i", 0, 0.5, 0.2262], ["Lu", "1a", 0, 0, 0], ["Sb", "1d", 0.5, 0.5, 0.5], ["Cl", "2g", 0, 0, 0.2605], ["Cl", "2h", 0.5, 0.5, 0.2591], ["Cl", "4j", 0.252, 0.252, 0], ["Cl", "4k", 0.2642, 0.2642, 0.5]], "relaxed_in": "r²SCAN+rVV10", "starting_structure": "a guess, made by putting other elements into another crystal's structure, and relaxing or resizing it with learned potentials"}, "ground_state": {"method": "r²SCAN+rVV10", "program": "dft", "energy_above_hull_meV_per_atom": 0, "magnetic_order": "none"}, "notes_on_the_results": {"notes": ["By Löwdin's projections, Cl1's p orbital along the axis of Vzz holds 1.83 electrons, and the two across it 1.89 each on average; Cl2's p orbital along the axis of Vzz holds 1.50 electrons, and the two across it 1.94 each on average; Cl4's p orbital along the axis of Vzz holds 1.52 electrons, and the two across it 1.94 each on average. These counts move charge from anions to cations, so they compare only between sites with like neighbours, and to about 0.03 electron. In our tests such counts followed large changes of a gradient, but not always those of about 10%."]}, "run_times": {"this_property": ["r²SCAN+rVV10 single point with electric field gradients (18 atoms, 72 k-points): 58 s on 4 vCPUs (Intel Xeon).", "r²SCAN+rVV10 single point (18 atoms, 72 k-points): 68 s on 4 vCPUs (Intel Xeon).", "Together these used 8.4 vCPU-minutes."]}}